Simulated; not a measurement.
{"formula": "Ba8CuSi16", "space_group": "Pm", "property": "electric field gradients and quadrupole couplings", "method": {"name": "r²SCAN", "program": "dft", "known_error": "In our tests on 74 crystals, 83 quadrupole couplings of various elements lay typically 10% from the measured ones, and within 25% four times in five, though small ones can be far off."}, "notes": ["The gradients are for atoms at rest. Vzz is the tensor's principal value of largest size. A coupling is the size of eQVzz/h, for the isotope's tabulated quadrupole moment Q (Stone, IAEA, INDC(NDS)-0833, 2021). A site's number counts its element's sites in the structure's order."], "caution": "Some of these results are doubtful; see the notes after them.", "values": {"sites": {"Ba1": {"Vzz_1e21_V_per_m2": -3.74, "asymmetry": 0.83, "isotope": "137Ba", "quadrupole_coupling_size_MHz": 21.3, "highest_NQR_line_MHz": 11.8}, "Ba2": {"Vzz_1e21_V_per_m2": 2.13, "asymmetry": 0.41, "isotope": "137Ba", "quadrupole_coupling_size_MHz": 12.2, "highest_NQR_line_MHz": 6.25}, "Ba3": {"Vzz_1e21_V_per_m2": 4.56, "asymmetry": 0.33, "isotope": "137Ba", "quadrupole_coupling_size_MHz": 26.0, "highest_NQR_line_MHz": 13.2}, "Ba4": {"Vzz_1e21_V_per_m2": 2.96, "asymmetry": 0.0, "isotope": "137Ba", "quadrupole_coupling_size_MHz": 16.9, "highest_NQR_line_MHz": 8.43}, "Ba5": {"Vzz_1e21_V_per_m2": -2.41, "asymmetry": 0.24, "isotope": "137Ba", "quadrupole_coupling_size_MHz": 13.8, "highest_NQR_line_MHz": 6.94}, "Ba6": {"Vzz_1e21_V_per_m2": 4.01, "asymmetry": 0.37, "isotope": "137Ba", "quadrupole_coupling_size_MHz": 22.9, "highest_NQR_line_MHz": 11.7}, "Ba7": {"Vzz_1e21_V_per_m2": -3.06, "asymmetry": 0.74, "isotope": "137Ba", "quadrupole_coupling_size_MHz": 17.5, "highest_NQR_line_MHz": 9.49}, "Ba8": {"Vzz_1e21_V_per_m2": -4.24, "asymmetry": 0.77, "isotope": "137Ba", "quadrupole_coupling_size_MHz": 24.2, "highest_NQR_line_MHz": 13.2}, "Cu": {"Vzz_1e21_V_per_m2": 10.4, "asymmetry": 0.45, "Vzz_axis": "at 83° to its shortest bond (to Si)", "isotope": "63Cu", "quadrupole_coupling_size_MHz": 55.1, "highest_NQR_line_MHz": 28.4}, "Si1": {"Vzz_1e21_V_per_m2": -1.91, "asymmetry": 0.11}, "Si2": {"Vzz_1e21_V_per_m2": -1.42, "asymmetry": 0.87}, "Si3": {"Vzz_1e21_V_per_m2": -2.98, "asymmetry": 0.71}, "Si4": {"Vzz_1e21_V_per_m2": 0.97, "asymmetry": 0.93}, "Si5": {"Vzz_1e21_V_per_m2": -1.79, "asymmetry": 0.4}, "Si6": {"Vzz_1e21_V_per_m2": 1.07, "asymmetry": 0.18}, "Si7": {"Vzz_1e21_V_per_m2": -1.62, "asymmetry": 0.83}, "Si8": {"Vzz_1e21_V_per_m2": 1.41, "asymmetry": 0.47}, "Si9": {"Vzz_1e21_V_per_m2": 1.08, "asymmetry": 0.96}, "Si10": {"Vzz_1e21_V_per_m2": 0.72, "asymmetry": 0.96}, "Si11": {"Vzz_1e21_V_per_m2": -1.55, "asymmetry": 0.63}, "Si12": {"Vzz_1e21_V_per_m2": 0.7, "asymmetry": 0.87}}}, "structure": {"cell": {"a": 9.215, "b": 6.76, "c": 11.572, "beta": 90.51}, "sites": [["Ba", "1a", 0, 0, 0], ["Ba", "1a", 0.148, 0, 0.604], ["Ba", "1a", 0.4667, 0, 0.3265], ["Ba", "1a", 0.6538, 0, 0.7211], ["Ba", "1b", 0.1249, 0.5, 0.2206], ["Ba", "1b", 0.2924, 0.5, 0.8192], ["Ba", "1b", 0.63, 0.5, 0.1096], ["Ba", "1b", 0.7896, 0.5, 0.5091], ["Cu", "1a", 0.7154, 0, 0.139], ["Si", "1a", 0.046, 0, 0.3211], ["Si", "1a", 0.3387, 0, 0.8784], ["Si", "1a", 0.5404, 0, 0.0058], ["Si", "1a", 0.8318, 0, 0.444], ["Si", "1b", 0.2261, 0.5, 0.503], ["Si", "1b", 0.439, 0.5, 0.3824], ["Si", "1b", 0.7291, 0.5, 0.8244], ["Si", "1b", 0.9419, 0.5, 0.9463], ["Si", "2c", 0.3276, 0.1795, 0.0574], ["Si", "2c", 0.4411, 0.3236, 0.5616], ["Si", "2c", 0.8371, 0.1955, 0.2722], ["Si", "2c", 0.9439, 0.3236, 0.7671]], "relaxed_in": "r²SCAN", "starting_structure": "a calculated one from the Materials Project"}, "ground_state": {"method": "r²SCAN", "program": "dft", "energy_above_hull_meV_per_atom": 31, "magnetic_order": "none"}, "notes_on_the_results": {"notes": ["By Löwdin's projections, Cu's d orbitals hold 9.73 electrons, and dxy + dx²−y² − (dxz + dyz)/2 − dz² is −0.06, with z along the axis of Vzz. These counts move charge from anions to cations, so they compare only between sites with like neighbours, and to about 0.03 electron. A positive imbalance makes Vzz more positive, but uneven p orbitals, which aren't counted, often outweigh it.", "At Ba1, Ba2, Ba3, Ba4, Ba5, Ba6, Ba7, Ba8, Si1, Si2, Si3, Si4, Si5, Si6, Si7, Si8, Si9, Si10, Si11 and Si12, a coarser mesh of k-points may change the gradient by up to a quarter, or by 0.04 × 10²¹ V/m² where it is small.", "Where the asymmetry is near 1, Vzz's sign and axis say little.", "The remaining notes are on the crystal's structure and ground state.", "The ground state's Fermi level lies about 0.4 eV above a gap of about 0.7 eV, with 1 electron between them for every 25 atoms."]}, "run_times": {"this_property": ["r²SCAN single point with electric field gradients, 2 runs (25 atoms): 26 s (72 k-points) and 38 s (144 k-points) on 16 vCPUs (AMD EPYC).", "r²SCAN single point (25 atoms, 120 k-points): 51 s on 16 vCPUs (AMD EPYC).", "Together these used 31 vCPU-minutes."]}}